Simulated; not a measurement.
{"formula": "C12H14Cl2N2Sn", "space_group": "P2_1/c", "property": "orbital make-up of the electronic states", "method": {"name": "r²SCAN+rVV10, with Löwdin's projections of the states", "program": "our DFT code", "known_error": "In our tests on 61 crystals, our DFT code and VASP agreed within 0.05 eV on a centre and 1 point on a share nine times in ten, but another choice of orbitals often changes a share by 10 to 60% of itself, and typically moves a centre by 0.1 eV, or by 0.3 for an early metal's d and 0.7 for a metal's p."}, "notes": ["Our DFT code projects the states on free atoms' orbitals, made orthogonal by Löwdin's method, and our own script averages over energy, so counts and shares are approximate.", "A shell's centre is the mean energy of the middle 80% of its filled states, over all its element's atoms, and its marks are the means around their 10% and 90% points. Its count includes its share of the bonds, so a formally empty shell has one too.", "Energies are from the valence-band top, and states are counted down to −12 eV, or −17 for Sn 5s. A shell may have gaps between its marks, so its centre is a mean and needn't be a level. Weight in a distant band can pull a mark far out, and the centre too.", "The shares of the highest filled and the lowest empty state are means over any states that are degenerate with them. Those within 0.3 eV can differ, since a flatter band nearby can outweigh that state.", "The rest of the states lies in shells that aren't named, such as most elements' outer s, or in no orbital, as between the atoms.", "These states are calculated without spin–orbit coupling, which would split Sn 5p.", "The remaining notes are on the crystal's structure and ground state.", "The gap in r²SCAN+rVV10 is typically 20 to 30% too narrow, by our tests."], "caution": "Some of these results are doubtful; see the notes after them.", "values": {"filled_shells": {"N 2p": {"electrons_per_atom": 3.6, "centre_eV": -4.5, "lower_mark_eV": -9.8, "upper_mark_eV": -1.2}, "H 1s": {"electrons_per_atom": 0.7, "centre_eV": -5.87, "lower_mark_eV": -11.5, "upper_mark_eV": -3.0}, "Sn 5s": {"electrons_per_atom": 1.1, "centre_eV": -6.27, "lower_mark_eV": -12.5, "upper_mark_eV": -2.8}, "Sn 5p": {"electrons_per_atom": 1.4, "centre_eV": -3.24, "lower_mark_eV": -10.3, "upper_mark_eV": -1.4}, "C 2p": {"electrons_per_atom": 2.9, "centre_eV": -4.5, "lower_mark_eV": -9.3, "upper_mark_eV": -1.1}, "Cl 3p": {"electrons_per_atom": 5.6, "centre_eV": -1.07, "lower_mark_eV": -2.6, "upper_mark_eV": -0.4}}, "shares_within_0.3_eV_of_the_valence_band_top_percent": {"Cl 3p": 42, "C 2p": 33, "N 2p": 11, "Sn 5s": 4, "H 1s": 3, "the rest": 7}, "shares_within_0.3_eV_of_the_conduction_band_bottom_percent": {"C 2p": 70, "N 2p": 26, "the rest": 3}, "shares_of_the_highest_filled_state_percent": {"Cl 3p": 43, "C 2p": 33, "N 2p": 11, "Sn 5s": 4, "H 1s": 2, "the rest": 7}, "shares_of_the_lowest_empty_state_percent": {"C 2p": 69, "N 2p": 27, "the rest": 3}}, "structure": {"cell": {"a": 6.328, "b": 10.01, "c": 10.642, "beta": 97.48}, "sites": [["N", "4e", 0.1871, 0.2065, 0.9944], ["H", "4e", 0.0519, 0.2142, 0.6438], ["H", "4e", 0.1294, 0.5047, 0.7512], ["H", "4e", 0.2001, 0.6587, 0.6822], ["H", "4e", 0.2628, 0.0071, 0.6557], ["H", "4e", 0.3545, 0.5116, 0.6655], ["H", "4e", 0.3393, 0.1435, 0.8455], ["H", "4e", 0.4443, 0.6546, 0.1622], ["Sn", "2a", 0, 0, 0], ["C", "4e", 0.1678, 0.1966, 0.579], ["C", "4e", 0.1955, 0.5504, 0.6721], ["C", "4e", 0.2864, 0.0803, 0.5838], ["C", "4e", 0.3252, 0.2248, 0.911], ["C", "4e", 0.4335, 0.0607, 0.4981], ["C", "4e", 0.4487, 0.1616, 0.409], ["Cl", "4e", 0.2673, 0.6178, 0.373]], "relaxed_in": "r²SCAN+rVV10", "starting_structure": "a measured one from the Crystallography Open Database"}, "ground_state": {"method": "r²SCAN+rVV10", "program": "our DFT code", "energy_above_hull_meV_per_atom": 188, "magnetic_order": "none"}, "notes_on_the_results": {"notes": ["What a shell has below the lowest energy that is counted, as in the 2s bands of N, O and F, is left out, so its count can be short. That limit may run through a band here, so the marks and centres of H 1s and Sn 5p may depend on it."]}, "run_times": {"this_property": ["Our DFT code, r²SCAN+rVV10 single point with density of states (62 atoms, 36 k-points, 324-point k-mesh for the density of states): 2.0 min on 16 vCPUs (AMD EPYC)."]}}